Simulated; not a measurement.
{"formula": "La6AuSe5", "space_group": "C2/m", "property": "Bader charges", "method": {"name": "r²SCAN+rVV10, with Bader's analysis of the density", "program": "our DFT code", "known_error": "In our tests on over 100 crystals, our DFT code's and VASP's mean charges of an element differed by 0.01 e in the median, and by about 0.3 e at most, in perchlorates, where our DFT code's match a calculation with all the electrons."}, "notes": ["A Bader charge is not an oxidation state: in a salt it's usually smaller, and in an alloy it also counts how the atoms share the space.", "Our own script averages the atoms' charges, and gives any maximum of the density on a bond between two like atoms of a non-metal or metalloid to those atoms.", "Electrons between the atoms, as in an electride, count as an atom's unless the density has a maximum there.", "The values leave out spin–orbit coupling."], "values": {"mean_charges_e": {"La": 1.56, "Au": -1.93, "Se": -1.49}, "mean_basin_volumes_Å3": {"La": 23.4, "Au": 37.6, "Se": 32.8}}, "structure": {"cell": {"a": 7.486, "b": 12.955, "c": 7.478, "beta": 109.49}, "sites": [["La", "4i", 0.2501, 0, 0.7496], ["La", "8j", 0.2504, 0.3331, 0.7507], ["Au", "2a", 0, 0, 0], ["Se", "2d", 0, 0.5, 0.5], ["Se", "4g", 0, 0.334, 0], ["Se", "4h", 0, 0.1682, 0.5]], "relaxed_in": "r²SCAN+rVV10", "starting_structure": "a calculated one from the Alexandria database"}, "ground_state": {"method": "r²SCAN+rVV10", "program": "our DFT code", "energy_above_hull_meV_per_atom": 8, "magnetic_order": "none"}, "run_times": {"this_property": ["Our DFT code, r²SCAN+rVV10 single point with Bader charges (12 atoms, 288 k-points): 33 s on 16 vCPUs (AMD EPYC)."]}}